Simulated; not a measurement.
{"formula": "La3Si2O7Cl3", "space_group": "P2_1", "property": "Bader charges", "method": {"name": "r²SCAN, with Bader's analysis of the density", "program": "our DFT code", "known_error": "In our tests on over 100 crystals, our DFT code's and VASP's mean charges of an element differed by 0.01 e in the median, and by about 0.3 e at most, in perchlorates, where our DFT code's match a calculation with all the electrons."}, "notes": ["Sites are numbered by element in the order of the structure's list, and are given only where an element's atoms differ by 0.05 e or more.", "A Bader charge is not an oxidation state: in a salt it's usually smaller, and in an alloy it also counts how the atoms share the space.", "Our own script averages the atoms' charges, and gives any maximum of the density on a bond between two like atoms of a non-metal or metalloid to those atoms.", "The remaining notes are on the crystal's structure and ground state.", "The gap in r²SCAN is typically 20 to 30% too narrow, by our tests."], "structure": {"cell": {"a": 5.382, "b": 12.168, "c": 7.929, "beta": 108.82}, "sites": [["La", "2a", 0.0229, 0, 0.4213], ["La", "2a", 0.2878, 0.9745, 0.9707], ["La", "2a", 0.4359, 0.2535, 0.2999], ["Si", "2a", 0.217, 0.6611, 0.9347], ["Si", "2a", 0.3903, 0.5494, 0.3156], ["O", "2a", 0.0884, 0.1226, 0.129], ["O", "2a", 0.1008, 0.5075, 0.3072], ["O", "2a", 0.2698, 0.7876, 0.9021], ["O", "2a", 0.359, 0.5935, 0.811], ["O", "2a", 0.377, 0.6219, 0.1381], ["O", "2a", 0.4125, 0.9487, 0.6966], ["O", "2a", 0.4474, 0.1112, 0.5031], ["Cl", "2a", 0.0122, 0.75, 0.4937], ["Cl", "2a", 0.1593, 0.3743, 0.9405], ["Cl", "2a", 0.4583, 0.8803, 0.3362]], "relaxed_in": "r²SCAN", "starting_structure": "a measured one from the Crystallography Open Database"}, "values": {"mean_charges_e": {"La": 2.23, "Si": 3.32, "O": -1.58, "Cl": -0.75}, "charges_of_unlike_sites_e": {"O1": -1.58, "O2": -1.58, "O3": -1.56, "O4": -1.56, "O5": -1.69, "O6": -1.56, "O7": -1.55}, "mean_basin_volumes_Å3": {"La": 18.8, "Si": 2.8, "O": 14.9, "Cl": 26.3}}, "ground_state": {"method": "r²SCAN", "program": "our DFT code", "energy_above_hull_meV_per_atom": 0, "magnetic_order": "none"}, "run_times": {"this_property": ["Our DFT code, r²SCAN single point with Bader charges (30 atoms, 80 k-points): 33 s on 16 vCPUs (AMD EPYC)."]}}